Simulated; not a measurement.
{"formula": "Ag3SiSe4", "space_group": "I-42m", "property": "surface energy and work function", "of": {"face": "(1 0 1)", "terminations": ["Se, with Ag at 0.47 Å beneath it as cut", "Ag, with Se at 0.84 Å beneath it as cut"]}, "method": {"name": "r²SCAN+rVV10 on a slab", "program": "dft", "known_error": "In our r²SCAN tests, work functions were 0.2 eV too low on average and up to 0.7 (37 faces of 16 crystals), and five elements' mean surface energies within 21% of measurement; compounds' are untested."}, "notes": ["The surface stress is rough: in our test on one face of a metal, it went from 0.8 to 1.9 N/m with the mesh and the thickness.", "The cut breaks 10.6 Ag–Se (2.60 to 2.63 Å) bonds per nm², for the two new faces together.", "The slab's two sides differ, so its energy and stress are their means, and any pair of numbers is in the order of the terminations.", "The slab is bare and stoichiometric. A learned potential (PET-OMat) chose its cut and starting positions, from which r²SCAN+rVV10 relaxed it, with its middle held. A reconstruction may have been missed, and no other thickness was tried."], "caution": "Some of these results are doubtful; see the notes after them.", "values": {"mean_surface_energy_J_per_m2": 0.41, "work_function_eV": [6.03, 5.3], "mean_tensile_surface_stress_averaged_over_directions_N_per_m": -0.1, "outer_atoms_move_out_from_slab_middle_A": [{"Se": -0.14}, {"Ag": -1.13}]}, "structure": {"cell": {"a": 5.848, "c": 11.513}, "sites": [["Ag", "2a", 0, 0, 0], ["Ag", "4d", 0, 0.5, 0.25], ["Si", "2b", 0, 0, 0.5], ["Se", "8i", 0.2249, 0.2249, 0.3855]], "relaxed_in": "r²SCAN+rVV10", "starting_structure": "a calculated one from the Alexandria database", "slab": {"atoms": 24, "thickness_A": 15.6, "surface_cell": {"a": 5.85, "b": 7.09, "gamma": 114.4}}}, "ground_state": {"method": "r²SCAN+rVV10", "program": "dft", "energy_above_hull_meV_per_atom": 54, "magnetic_order": "none"}, "notes_on_the_results": {"notes": ["Relaxing forms new Ag–Ag bonds of 2.90 Å.", "It moves Ag atoms by up to 1.2 Å, so the values are of a face that has rearranged, and may no longer end as it was cut.", "Another cut of this face, which the learned potential puts about as low or lower, wasn't calculated to the end or failed a check."]}, "run_times": {"this_property": ["The learned potential PET-OMat, first guess at the structure, which DFT may not use (8 atoms): 9 s on 4 vCPUs (AMD EPYC).", "The learned potential PET-OMat, screening and relaxations of candidate slabs, 3 runs (at most 112 atoms): from 48 s (1 face) to 4.2 min (13 faces) on 16 vCPUs (Intel Xeon), summing to 6.4 min.", "r²SCAN+rVV10 relaxation in a fixed cell, 6 runs (cell with vacuum): from 31 s (24 atoms, 49 k-points, 5 steps) to 11 min (48 atoms, 24 k-points, 9 steps) on 16 vCPUs, summing to 17 min.", "r²SCAN+rVV10 single point, 11 runs: from 20 s (8 atoms, 1,024 k-points) to 97 s (48 atoms, 50 k-points, cell with vacuum) on 16 vCPUs (AMD EPYC), summing to 8.9 min.", "Together these used 8.7 vCPU-hours.", "These runs were for 6 cuts of its faces together."]}}